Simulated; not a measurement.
{"formula": "Ag2Al2TeS3", "space_group": "C2", "property": "lattice thermal conductivity", "of": {"temperature_K": 600}, "method": {"name": "the phonons' Boltzmann equation with three-phonon, four-phonon and isotope scattering, and wave-like tunnelling between branches, on forces from r²SCAN", "program": "The DFT code, phono3py 4.13 and FourPhonon 1.3, with our own scripts for the force constants", "known_error": "In our tests near 300 K, some in PBEsol, crystals that were too anharmonic for this method or had imaginary modes came out at 0.3 to 4 times the measured value."}, "notes": ["Te and S are ordered here on sites with like surroundings, over which a real sample may mix them at random. The conductivity is the ordered model's. Scattering by disorder is left out, so the disordered alloy's may be several times lower, above all where it mixes unlike masses.", "Wavevectors q are in the reciprocal axes of the conventional cell.", "The values leave out spin–orbit coupling.", "The remaining notes are on the crystal's structure and ground state.", "r²SCAN puts Cu's and Ag's filled d levels too high, so such a compound's gap is typically 0.6 to 1.1 eV too narrow, and can close."], "caution": "Some of these results are doubtful; see the notes after them.", "structure": {"cell": {"a": 12.043, "b": 5.796, "c": 6.028, "beta": 117.45}, "sites": [["Ag", "4c", 0.1412, 0, 0.8708], ["Al", "4c", 0.1313, 0.544, 0.3967], ["Te", "2a", 0, 0.3008, 0], ["S", "2b", 0, 0.7446, 0.5], ["S", "4c", 0.2496, 0.2874, 0.6989]], "relaxed_in": "r²SCAN", "starting_structure": "a calculated one from the Open Quantum Materials Database"}, "values": {"conductivity_W_per_m_K": null}, "ground_state": {"method": "r²SCAN", "program": "dft", "energy_above_hull_meV_per_atom": 49, "magnetic_order": "none"}, "notes_on_the_results": {"notes": ["The conductivity isn't settled, since at 600 K the calculated widths of its phonons are on average 11.1% of their frequencies, and we trust this perturbation theory only up to 8%. Without four-phonon scattering, whose calculated rates are unsure once they are so high, the mean width would be 7.3%. The fitted force constants give no imaginary phonon.", "The solution itself came to 0.47 W/(m K), as a mean over directions. That and the figures below may be far off, and count as no values. In our tests, crystals that were too anharmonic mostly came out at 0.4 to 0.9 times their measured conductivities, but CuI at 4 times. The force constants were fitted to the forces in 178 randomly displaced supercells, with Born charges found by perturbation theory with r²SCAN.", "By direction, the solution came to 0.50 W/(m K) along a, 0.46 along b and 0.47 along c, and its principal values are 0.44, 0.46 and 0.51. The lowest lies 12° from the normal to a and b.", "The heat capacity is 1.72 MJ/(m³ K). In displacements as large as classical thermal motion's, the cubic forces are 30% of the harmonic ones. The strongest bonds set that figure, which says little of a loosely held atom. Over all the modes, most of which carry little heat, the phonons' widths are on average 11.1% of their frequencies, and would be 7.3% without four-phonon scattering. Four-phonon collisions make 38% of the scattering of those that carry the heat.", "Half of the heat is carried by phonons below 32 cm⁻¹, and nine tenths below 376, in a spectrum that reaches 472 and whose widest gap runs from 292 to 342. Half is carried by free paths of over 2.4 nm, in modes that hold 1.2% of the heat capacity. Half is carried by phonons that are faster than 1.6 km/s, and half by those that live longer than 1.9 ps. These medians follow whichever modes still carry the heat, so more scattering can raise them.", "By frequency, in steps of 50 cm⁻¹ from zero, the shares of the heat are 65, 9, 6, 4, 2, 2, 0, 7 and 4%, with 2% above 450. By branch, counted from the lowest at each wavevector, the first 6 carry 28, 20, 10, 5, 4 and 3%, and the other 18 together 29%.", "These are the 8 modes with the largest shares of the heat on this mesh of 1,430 wavevectors, each with its number of equivalent wavevectors, its frequency, speed and lifetime, and their joint share: branch 1 at q = (0, 1/13, 0), ×2, 4 cm⁻¹, 3.0 km/s, 23 ps, 3.7%; branch 1 at q = (0, 0, 1/11), ×2, 11 cm⁻¹, 2.4 km/s, 28 ps, 3.6%; branch 3 at q = (0, 1/13, 0), ×2, 18 cm⁻¹, 4.0 km/s, 8.2 ps, 2.4%; branch 1 at q = (0, 1/13, 1/11), ×4, 13 cm⁻¹, 2.0 km/s, 14 ps, 2.0%; branch 1 at q = (1/5, 1/13, −1/11), ×4, 12 cm⁻¹, 2.0 km/s, 12 ps, 2.0%; branch 2 at q = (0, 1/13, 0), ×2, 13 cm⁻¹, 2.1 km/s, 23 ps, 1.9%; branch 1 at q = (1/5, 0, −1/11), ×2, 10 cm⁻¹, 1.8 km/s, 22 ps, 1.9%; branch 2 at q = (0, 1/13, 1/11), ×4, 15 cm⁻¹, 2.2 km/s, 9.1 ps, 1.7%. The modes nearest Γ also stand for the longer waves that the mesh misses, so their shares, and those of the lowest frequencies, depend on the mesh. The four-phonon rates are sampled at random, so the lifetime and share of a mode that is scattered mostly that way can be far off.", "It would be 40% higher without four-phonon scattering, the same with one isotope of each element, and the same by relaxation times, which treat every collision as resisting the flow. Tunnelling between modes gives 46% of it, or 0.22 W/(m K), which is left out of the shares of the heat above. Our own correction for the longest sound waves, which phono3py's mesh samples poorly, gives 6% of the conductivity. In grains of 100 nm, whose walls scatter every phonon, it is 0.44 W/(m K), or 94% as much. Of the heat in those grains, tunnelling aside, half is carried below 37 cm⁻¹ and nine tenths below 381, and the lowest three branches carry 54%. With the bulk crystal's tunnelling, the conductivity within such a grain is 0.48 W/(m K) along a, 0.43 along b and 0.43 along c. Tunnelling isn't calculated again for the mean values without four-phonon scattering, with one isotope of each element and in grains, but is held at 0.22 W/(m K).", "By the fitted force constants, the lowest optical mode at Γ is 29 cm⁻¹, with 78% of its kinetic energy on Ag and 11% on Te; and the lowest mode of the waves that double the cell, at q = (1, 0, 1/2), is 24 cm⁻¹, with 59% of its kinetic energy on Ag and 30% on Te. Under 40 cm⁻¹ the fit can be off by tens of cm⁻¹, and can hide a weak instability.", "At 600 K its phonons are strongly damped. Heat then also shifts their frequencies, which is left out, and can change the value by a third or more.", "A separate calculation of its harmonic spectrum, by frozen waves, found no imaginary mode at its own wavevectors."]}, "run_times": {"this_property": ["Drawing of randomly displaced supercells: 1 s on 4 vCPUs (AMD EPYC).", "r²SCAN single point, 96 runs: from 8 s (40 atoms, 2×2×2 k-mesh) to 17 s (40 atoms, 16 k-points) on 16 vCPUs (AMD EPYC), summing to 18 min.", "r²SCAN single point, 86 runs: from 13 s (24 atoms, 12 k-points) to 39 s (32 atoms, 9 k-points) on 4 vCPUs (AMD EPYC), summing to 35 min.", "r²SCAN DFPT permittivity and Born charges with their ground state (8 atoms, 96 k-points, further k-points of its own for the field's response): 26 s on 16 vCPUs (AMD EPYC).", "phono3py and FourPhonon, phonon Boltzmann transport with three-phonon scattering and randomly sampled four-phonon processes, after a fit of force constants to given forces (8 atoms, 1,430 three-phonon q-points): 4.6 min on 16 vCPUs (AMD EPYC).", "Together these used 8.4 vCPU-hours."]}}